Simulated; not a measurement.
{"material": "amorphous Ta₇₃Ni₂₇", "nominal_atomic_percent": {"Ni": 27.0, "Ta": 73.0}, "how_its_cells_were_made": "The learned potential PET-MAD-S 1.6 cooled 6 melts of about 100 atoms (starting temperature 2500 to 2800 K) at 19 to 22 K/ps, with its pressure corrected to DFT's, to 45% of their starting temperature, and then to 300 K in a few ps. VASP, in r²SCAN at one k-point, without spin, then relaxed each glass's atoms and volume at 0 K. So fast a quench leaves more disorder than a real glass has, and the composition may really crystallise or unmix.", "cell": "Number 4 of 6. One cell's values scatter about the glass's.", "atoms_in_the_cell": {"Ni": 27, "Ta": 74}, "structure": {"method": "A learned potential's quench, relaxed in r²SCAN by VASP.", "cubic_cell_side_angstrom": 11.816, "positions_angstrom": {"Ni": [[0.74, 3.42, 2.38], [7.46, 3.69, 0.6], [0.12, 2.63, 0.16], [9.65, 0.8, 4.21], [5.2, 9.73, 7.67], [0.88, 3.99, 6.36], [8.92, 3.91, 8.1], [7.09, 11.19, 8.43], [8.47, 6.17, 1.07], [9.5, 2.32, 0.91], [11.37, 1.3, 2.24], [11.51, 4.95, 10.55], [10.6, 0.64, 11.48], [0.43, 0.01, 7.0], [3.58, 3.37, 8.56], [11.44, 3.95, 8.41], [4.07, 2.15, 6.52], [1.81, 0.64, 2.86], [2.55, 5.02, 2.77], [0.19, 1.33, 9.32], [10.45, 8.92, 9.66], [7.64, 5.23, 5.38], [1.53, 3.13, 10.2], [7.58, 10.0, 10.48], [6.39, 6.79, 2.08], [0.33, 9.36, 11.38], [7.06, 9.62, 6.05]], "Ta": [[7.59, 4.67, 2.99], [8.21, 8.79, 1.74], [8.92, 11.4, 6.34], [7.39, 1.82, 2.37], [4.95, 9.2, 2.69], [5.24, 1.64, 8.91], [2.84, 0.97, 10.35], [9.42, 11.58, 2.05], [5.78, 7.1, 6.54], [9.79, 11.51, 8.99], [7.08, 11.17, 3.89], [11.24, 9.4, 2.12], [9.75, 10.18, 11.58], [9.34, 9.47, 4.32], [10.06, 2.6, 10.04], [8.99, 5.0, 10.73], [5.02, 3.75, 1.96], [6.17, 5.91, 11.3], [3.29, 4.89, 6.27], [0.94, 11.6, 0.43], [0.73, 6.65, 6.74], [8.33, 7.67, 10.7], [7.63, 6.01, 8.42], [6.15, 3.79, 6.98], [3.3, 7.65, 7.72], [10.41, 6.52, 8.67], [3.48, 11.46, 7.85], [0.0, 8.19, 4.63], [6.64, 11.1, 1.11], [9.96, 3.34, 3.6], [10.54, 4.55, 1.3], [0.45, 5.13, 4.22], [5.03, 5.64, 4.18], [0.97, 7.87, 9.38], [2.3, 8.57, 0.76], [10.58, 1.94, 7.01], [9.82, 6.74, 3.15], [5.99, 0.43, 6.34], [11.68, 11.06, 4.59], [5.4, 11.13, 10.3], [10.94, 9.27, 7.14], [5.79, 8.09, 9.32], [3.65, 11.1, 0.8], [7.96, 1.66, 8.14], [2.21, 9.93, 3.4], [0.84, 6.99, 2.32], [5.28, 1.64, 0.19], [2.71, 0.33, 5.25], [4.01, 6.48, 1.55], [3.46, 6.88, 10.61], [5.58, 2.76, 4.5], [1.8, 9.57, 6.37], [2.62, 2.27, 1.14], [5.36, 8.68, 0.11], [10.19, 4.66, 6.11], [4.63, 0.61, 2.99], [8.28, 8.88, 8.08], [10.89, 7.17, 0.12], [4.86, 5.47, 8.7], [7.88, 0.93, 11.01], [6.77, 3.53, 9.95], [0.38, 2.05, 4.67], [4.51, 9.82, 5.29], [2.88, 3.01, 4.1], [3.94, 4.02, 11.04], [1.83, 5.21, 8.9], [0.68, 10.77, 9.29], [3.07, 9.7, 10.09], [1.78, 2.11, 7.55], [2.83, 7.33, 4.64], [1.58, 5.17, 0.29], [8.17, 2.41, 5.42], [9.21, 7.2, 6.07], [7.0, 7.9, 4.2]]}}, "density": {"method": "The volume that VASP's r²SCAN gave after the learned potential's quench.", "known_error": "Against 31 measured amorphous metals it was 3% high on average, and its root-mean-square error in a change was 9%.", "g_per_cm3": 15.1}, "resistivity": {"method": "Calculated by the Kubo–Greenwood formula, in r²SCAN without spin, by our plane-wave PAW DFT code, at 500 eV on a shifted 3×3×3 mesh. The formula's delta function is broadened to a half-width of 0.1 eV at 1/e of its height. The conductivity is averaged over the axes. The structure is VASP's relaxed one, with no thermal motion, so the temperature enters only by the Fermi function. Spin–orbit coupling, localisation beyond the cell, and a real sample's impurities, voids and surfaces are left out.", "known_error": "It narrowly missed our bar on 93 measured amorphous metals with under 40% of Mn, Fe and Co. It was about 10% low on average, and the root-mean-square error of the logarithm was 26% (32% among films), against 53% for one constant. By a split made afterwards, the 71 that are based on transition metals give 21% against 28%, with 83% of clearly different pairs in the right order, where our bar is 85%. All ten that measure over 300 µΩ cm came out at 0.4 to 0.7 of that. Only one of the 93 held nitrogen, and none was a boride or phosphide of an early transition metal.", "at_300_k_microohm_cm": 149.0, "at_other_broadenings_microohm_cm": {"0.05 eV": 151.0, "0.2 eV": 148.0, "0.4 eV": 143.0}, "notes_on_the_results": {"cautions": ["Among the checked alloys that were calculated at 100 to 200 µΩ cm, one constant did as well as this method (22%), so a small difference from another such alloy may not be real."]}}, "density_of_states": {"method": "Our sums over the same levels, in r²SCAN without spin, by our plane-wave PAW DFT code, each broadened by exp(−x²/s²) with s = 0.15 eV, and counting both spins.", "known_error": "It wasn't checked against measurements. A measured Sommerfeld coefficient is larger than the bare one, by the electrons' coupling to vibrations and spins.", "at_the_fermi_level_per_ev_and_atom": 0.84}, "run_times": ["r²SCAN ground state and Kubo–Greenwood sums in our DFT code (101 atoms): 359 s on 16 vCPUs (AMD EPYC)."]}